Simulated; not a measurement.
{"formula": "In2Rh2O7", "space_group": "Fd-3m", "property": "relaxed structure and formation energy", "method": {"name": "r²SCAN", "program": "dft", "known_error": "On oxides and halides in our tests, it missed measured formation enthalpies by 0.07 eV per atom and volumes by 1% on average. Its competing phases and elements may have used any of our builds. Put on one zero, their energies agreed within 0.13 meV per atom in nine of ten, but about one magnetic run in fifty ended in another state."}, "notes": ["A learned potential took the relaxation's first steps, and DFT finished it. No distortion of lower symmetry was looked for, except any that an order of spins or orbitals brings, so the crystal may be unstable against one.", "The hull is built from a list of measured and predicted phases of these elements, in the same method. Most of those were relaxed by a learned potential and then loosely by DFT, which in a few left the potential's cell as it was.", "In our tests the cohesive energies of 22 transition metals missed by 0.4 eV per atom on average, and a compound carries its elements' errors in proportion.", "The states at the Fermi level are averaged over about 0.1 eV.", "A label such as O1 counts that element's sites, in the structure's order.", "The formation energy is relative to tetragonal In, fcc Rh and O₂ molecules.", "Our list of phases has no other structure of this formula, so none was compared.", "Without a U, r²SCAN can turn an insulating oxide or halide with moments into a metal.", "The calculation leaves out spin–orbit coupling, which is strong on Rh, and can change or remove the moments, and with them the order and any gap.", "r²SCAN can give a metal moments that are too large, or that the real one lacks, and can choose the wrong order."], "caution": "Some of these results are doubtful; see the notes after them.", "values": {"formation_energy_eV_per_atom": -1.322, "energy_above_hull_meV_per_atom": 41, "cohesive_energy_eV_per_atom": 4.55, "band_gap_eV": 0.0, "states_at_fermi_level_per_eV_per_atom": 0.38, "unenhanced_sommerfeld_coefficient_mJ_per_K2_per_mol_of_atoms": 0.91, "density_g_per_cm3": 7.39, "volume_Å3_per_atom": 11.19, "magnetic_order": "ferromagnetic", "kind_of_order_is_decided_in_this_method": true, "net_moment_μB_per_formula_unit": 2.0, "dimensions_of_bonding": 3, "is_polar": false, "nearest_neighbours_Å": {"Rh–O": 1.96, "In–O": 2.15}, "neighbours": {"In": "8 O (2 at 2.15 and 6 at 2.39 Å)", "Rh": "6 O at 1.96 Å [RhO₆ octahedron, angles 81 to 99°]", "O1": "4 In at 2.15 Å", "O2": "2 Rh at 1.96 Å (127° apart) and 2 In at 2.39 Å"}, "shortest_distances_of_other_pairs_Å": {"In–In": 3.52, "In–Rh": 3.52, "Rh–Rh": 3.52}, "lowest_mixture_of_other_formulas": [{"formula": "RhO2", "space_group": "P4_2/mnm", "share_of_atoms": 0.545, "formation_energy_eV_per_atom": -0.956, "structure_is_from": "the Materials Project"}, {"formula": "In2O3", "space_group": "Ia-3", "share_of_atoms": 0.455, "formation_energy_eV_per_atom": -1.851, "structure_is_from": "the Materials Project"}], "energy_above_that_mixture_meV_per_atom": 41}, "structure": {"origin_choice": 2, "cell": {"a": 9.948}, "sites": [["In", "16c", 0, 0, 0], ["Rh", "16d", 0.5, 0.5, 0.5], ["O", "8a", 0.125, 0.125, 0.125], ["O", "48f", 0.4125, 0.125, 0.125]], "relaxed_in": "r²SCAN", "before_relaxation": {"source": "a calculated one from the Alexandria database", "space_group": "Fd-3m", "origin_choice": 2, "cell": {"a": 10.097}, "sites": [["In", "16c", 0, 0, 0], ["Rh", "16d", 0.5, 0.5, 0.5], ["O", "8a", 0.125, 0.125, 0.125], ["O", "48f", 0.4124, 0.125, 0.125]]}}, "notes_on_the_results": {"notes": ["Through its 8 O, In shares edges with 6 In and 6 Rh. Through its 6 O, Rh shares edges with 6 In, and corners with 6 Rh (Rh–O–Rh 127°).", "The relaxed crystal is itself among the listed phases, one built by analogy.", "The Rh ions lie on a symmetry axis and, by a rough count from the net moment, may have their d level partly filled. Uniform strains that split it led to no clearly lower state, but no run started from a Jahn–Teller distortion that alternates from ion to ion. So r²SCAN could have missed a gap that needs such a distortion, or an order of the orbitals or charges."]}, "run_times": {"relaxation_and_ground_state": ["The learned potential PET-MAD, first guess at the structure, which DFT may not use (22 atoms): 20 s on 4 vCPUs (AMD EPYC).", "r²SCAN single point, 11 runs (22 atoms): from 9 s (5×5×5 k-mesh, light settings) to 30 s (4×4×4 k-mesh, spin-polarised, light settings) on 4 vCPUs (AMD EPYC), summing to 3.0 min.", "r²SCAN single point, 9 runs (spin-polarised): from 6 s (22 atoms, 7×7×7 k-mesh) to 52 s (44 atoms, 256 k-points) on 16 vCPUs (AMD EPYC), summing to 3.5 min.", "r²SCAN relaxation, 4 runs (spin-polarised): from 10 s (22 atoms, 6×6×6 k-mesh, 5 steps) to 70 s (44 atoms, 96 k-points, 9 steps) on 16 vCPUs, summing to 3.1 min.", "r²SCAN single point, 2 runs (22 atoms, 4×4×4 k-mesh, spin-polarised, light settings): 85 s to 2.0 min each on 16 vCPUs (AMD EPYC).", "r²SCAN single point with band energies, 2 runs (22 atoms, 8×8×8 k-mesh, spin-polarised): 8 s (bands at 2 k-points) and 16 s (bands at 45 k-points) on 16 vCPUs (AMD EPYC).", "Together these used 3.0 vCPU-hours."]}}